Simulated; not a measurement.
{"compound": "Al(iPr-guan)2Cl", "formula": "C18H40AlClN6", "g_per_mol": 403.0, "ligands_with_charges_guessed_from_their_bond_lengths": {"iPr-guan": "CC(C)N=C(N(C)C)[N-]C(C)C, bound by 2 N", "Cl": "[Cl-], bound by 1 Cl"}, "crystal": "The start is a measured structure (at 207 K, Kenney et al., 2005, doi:10.1021/ic048433g; COD 4300830). As it's used here, it's in P2_1/c and is made of molecules, with 4 C18H40AlClN6 in a primitive cell.", "method": "Plane-wave PAW DFT in VASP 6.6.1, at 520 eV, without spin–orbit coupling. rev-vdW-DF2 relaxed the crystal, with its cell and in its starting symmetry unless a mode at Γ proved clearly unstable, and the free molecule. r²SCAN-D4, r²SCAN+rVV10 and, in all but the dearest crystals, PBE0-D4 are single points on those structures. The compound is taken to stay this crystal and to evaporate whole: melting, other crystal forms, the loss of a ligand and decomposition weren't calculated, so a value doesn't show that it can be sublimed. Each molecule is in a cube that keeps it over 9 Å from its images, with a dipole correction. The crystal's k-mesh is 2×2×1 for its energies, in a primitive cell of 9.5×13.4×18.2 Å, and repeats over at least 10.5 Å for its relaxation. PBE0's exact exchange is cut off at 7 Å in both phases. No larger or smaller molecule was tried in the vapour. Its vibrations weren't calculated, so it has no vapour pressure, and the crystal's stability is untested.", "known_errors": ["In a check against measurements, rev-vdW-DF2 met our marks for enthalpies and temperatures, but missed our mark for changes between like compounds. They're mostly halides, carbonyls, cyclopentadienyls and β-diketonates, with no amide or alkoxide. Some vibrations, single points and gases' shapes were redone after its first scores.", "On 69 measured crystals the enthalpy's mean error was 13% in rev-vdW-DF2, 13% in r²SCAN-D4, 19% in r²SCAN+rVV10 and 11% in PBE0-D4, with biases of +8%, +3%, +17% and +3%. Part of that is the measurements', as two of one compound differ by 13% on average, in the 39 that have several. In rev-vdW-DF2 the change between 92 like pairs was off by 14 kJ/mol (81% of its mean size), with the right sign in 40 of the 53 changes of 10 kJ/mol or more.", "On 29, the kelvins at which a measured pressure is reached were off by 8%, 12%, 8% and 12%, in that order of methods, and the pressures by a mean 1.0, 1.6, 1.0 and 1.7 powers of ten. For the 16 metal-organics, hypothetical packings included, log10 of the calculated pressure over the measured one averaged +1.2, +1.9, +0.1 and +2.4, and 9 M(acac)3's entropies of sublimation were 12 to 20% too high, which r²SCAN+rVV10's high enthalpies offset.", "Hypothetical packings were off by 24% in 25 enthalpies and 15% in 6 temperatures, in rev-vdW-DF2. The worst temperature, ZrBr4's, was off by -44%.", "A second DFT program, our DFT code, repeated 44 early crystals' static energies on the same structures. It differed by a mean 1.5% in r²SCAN+rVV10, but was always lower in rev-vdW-DF2: by 4 to 7% for compounds with carbon, and by up to 18% for halides.", "In small crystals, 680 eV (six tested) or finer grids (five) moved the static energies by 0.6% at most. Another 3 Å on the least vacuum and the mesh's least repeat (eleven) moved them by up to 0.3%, or 2% in SbI3. A larger cell for the vibrations moved six crystals' entropies by up to 1.6%, and their lowest optical modes by up to 7%, but in 39 whose first cell had forces of over 0.04 eV/Å it moved the entropy by up to 6%, and in 17 of those a low mode by 10 to 58%. ", "For a random 30 early molecules of over 35 atoms, a longer search of the gas's shapes, from another seed, gained at most 0.6 kJ/mol (0.3% of the static energy). "], "spin": {"net_unpaired_electrons": "0", "about": "No other spin of the crystal's own molecule was calculated."}, "sublimation": [{"change": "Al(iPr-guan)2Cl, crystal → Al(iPr-guan)2Cl, gas", "static_energy_kJ_per_mol": {"rev-vdW-DF2": 143.9, "r²SCAN-D4": 129.2, "r²SCAN+rVV10": 150.6, "PBE0-D4": 119.1, "range": "31.5 kJ/mol, 23% of their mean size"}, "enthalpy_at_298_K_kJ_per_mol_guessed_as_2RT_less": {"rev-vdW-DF2": 139.0, "r²SCAN-D4": 124.2, "r²SCAN+rVV10": 145.7, "PBE0-D4": 114.1, "range": "31.6 kJ/mol, 24% of their mean size"}}], "parts_of_the_first_static_energy_kJ_per_mol": {"parting_the_rigid_molecules_in_rev-vdW-DF2": 154.4, "their_relaxing_in_the_gas_in_rev-vdW-DF2": -10.4, "the_D4_term_of_r²SCAN-D4": 84.0, "the_D4_term_of_PBE0-D4": 131.0}, "in_rev-vdW-DF2": {"mean_bonds_Å": {"measured": {"Al–Cl": 2.207, "Al–N": 1.957}, "relaxed_crystal": {"Al–Cl": 2.228, "Al–N": 1.969}, "gas": {"Al–Cl": 2.195, "Al–N": 1.98}}, "crystal": {"density_g_per_cm3": 1.173, "short_contacts_between_molecules_Å": {"Cl···H": 2.57, "H···H": 2.16, "C···H": 2.8, "Al···C": 4.33}, "space_group": "P2_1/c", "hall_symbol": "-P 2ybc", "cell_Å_and_degrees": [13.369, 9.51, 18.186, 90.0, 99.199, 90.0], "fractional_sites": "Cl 0.2803 0.7805 0.2229; Al 0.2506 0.9598 0.2953; N 0.3436 0.3080 0.2353; N 0.1194 0.8674 0.4573; N 0.2320 0.1076 0.2166; N 0.3500 0.1088 0.3182; N 0.1258 0.9698 0.3369; N 0.2613 0.8511 0.3905; C 0.2762 0.4045 0.1894; C 0.4501 0.3489 0.2482; C 0.1774 0.8487 0.5314; C 0.0142 0.8214 0.4479; C 0.3088 0.0697 0.1018; C 0.1252 0.0109 0.1057; C 0.5151 0.1172 0.4020; C 0.3541 0.1641 0.4520; C 0.0858 0.2166 0.3689; C 0.9825 0.0903 0.2613; C 0.2341 0.5915 0.3937; C 0.4090 0.6946 0.4025; C 0.2134 0.1091 0.1346; C 0.4078 0.1778 0.3839; C 0.0448 0.0736 0.3388; C 0.3028 0.7164 0.4215; C 0.3104 0.1797 0.2555; C 0.1671 0.8935 0.3970; H 0.1971 0.3817 0.1949; H 0.2850 0.3994 0.1299; H 0.2938 0.5125 0.2092; H 0.4980 0.2609 0.2710; H 0.4645 0.4398 0.2864; H 0.4732 0.3791 0.1948; H 0.2499 0.9049 0.5356; H 0.1923 0.7374 0.5465; H 0.1344 0.8940 0.5728; H 0.0101 0.7174 0.4743; H 0.9840 0.8107 0.3883; H 0.9658 0.8944 0.4739; H 0.3716 0.1426 0.1211; H 0.2933 0.0745 0.0405; H 0.3335 0.9624 0.1189; H 0.0547 0.0449 0.1242; H 0.1419 0.9033 0.1261; H 0.1124 0.0096 0.0442; H 0.5571 0.1268 0.3549; H 0.5114 0.0049 0.4165; H 0.5585 0.1721 0.4502; H 0.2787 0.2127 0.4414; H 0.3986 0.2172 0.5003; H 0.3454 0.0525 0.4658; H 0.1239 0.2081 0.4271; H 0.0233 0.2930 0.3669; H 0.1404 0.2580 0.3348; H 0.9555 0.9875 0.2381; H 0.9167 0.1591 0.2633; H 0.0298 0.1380 0.2237; H 0.2680 0.4920 0.4168; H 0.2242 0.5855 0.3325; H 0.1585 0.6013 0.4102; H 0.4572 0.7866 0.4193; H 0.4059 0.6789 0.3422; H 0.4448 0.6016 0.4320; H 0.1904 0.2157 0.1140; H 0.4132 0.2912 0.3721; H 0.9934 0.0352 0.3763; H 0.3108 0.7186 0.4830"}, "gas": {"Al(iPr-guan)2Cl": {"search": "The learned potential OrbMol-v2 relaxed 40 shaken starts, with any groups turned, and no other isomer tried. DFT relaxed the shape that it has in the crystal's start, and the potential's lowest. The first ended lower, by 0.8 kJ/mol.", "ligand_atoms_at_bonding_distance": "Al has 1 Cl and 4 N", "dipole_D": 5.18, "structure_Å": "Cl -1.684 2.096 -0.285; Al -0.317 0.394 -0.054; N -1.490 -2.677 -1.920; N 2.667 1.213 2.119; N -0.579 -0.436 -1.874; N -1.032 -1.408 0.073; N 1.601 0.700 0.023; N 0.304 0.778 1.828; C -0.926 -3.096 -3.187; C -2.706 -3.363 -1.519; C 2.779 0.791 3.501; C 3.655 2.182 1.679; C -2.595 0.124 -3.233; C -0.396 1.314 -3.579; C -2.176 -2.532 1.953; C 0.330 -2.611 1.753; C 2.678 -1.132 -1.243; C 3.189 1.271 -1.782; C 0.037 3.059 2.800; C -1.651 1.233 3.233; C -1.065 -0.004 -3.195; C -0.994 -2.560 0.980; C 2.823 0.283 -0.670; C -0.177 1.550 2.985; C -1.052 -1.538 -1.273; C 1.554 0.914 1.358; H 0.065 -2.646 -3.321; H -1.566 -2.830 -4.051; H -0.810 -4.194 -3.179; H -3.157 -2.855 -0.660; H -2.517 -4.419 -1.255; H -3.436 -3.346 -2.350; H 2.105 -0.054 3.688; H 2.551 1.604 4.218; H 3.814 0.455 3.688; H 3.692 3.027 2.393; H 3.377 2.580 0.698; H 4.667 1.743 1.619; H -3.085 -0.834 -2.998; H -2.928 0.436 -4.237; H -2.929 0.873 -2.501; H 0.694 1.191 -3.654; H -0.611 2.093 -2.833; H -0.766 1.654 -4.558; H -3.140 -2.489 1.425; H -2.114 -1.642 2.596; H -2.173 -3.425 2.598; H 1.182 -2.701 1.063; H 0.344 -3.478 2.433; H 0.458 -1.691 2.343; H 2.483 -1.861 -0.442; H 3.601 -1.432 -1.764; H 1.838 -1.167 -1.954; H 3.295 2.297 -1.399; H 4.136 0.982 -2.266; H 2.401 1.285 -2.547; H -0.321 3.608 3.686; H -0.515 3.414 1.918; H 1.103 3.301 2.662; H -1.786 0.167 3.469; H -2.257 1.476 2.348; H -2.025 1.820 4.086; H -0.769 -0.745 -3.962; H -1.057 -3.481 0.373; H 3.647 0.256 0.065; H 0.371 1.241 3.895"}}}, "run_times": ["r²SCAN single point on a molecule, to choose its spin, in VASP (66 atoms): 90 s on 16 vCPUs (Intel Xeon).", "rev-vdW-DF2 relaxation of a crystal and its cell in VASP (264 atoms): 2,279 s on 32 vCPUs (AMD EPYC).", "single points on a crystal, up to r²SCAN+rVV10, in VASP (264 atoms): 647 s on 32 vCPUs (AMD EPYC).", "single points on a crystal, up to PBE0, in VASP (264 atoms): 3,594 s on 32 vCPUs (AMD EPYC).", "rev-vdW-DF2 single point on a molecule in its crystal's shape, in VASP (66 atoms): 206 s on 16 vCPUs (AMD EPYC).", "a search of a molecule's shapes, with the learned potential OrbMol-v2 (66 atoms): 335 s on 8 vCPUs (AMD EPYC).", "rev-vdW-DF2 relaxation of a molecule in VASP, 2 runs (66 atoms): 995 to 3,306 s each on 16 vCPUs (AMD EPYC, Intel Xeon).", "single points on a molecule, up to r²SCAN+rVV10, in VASP (66 atoms): 722 s on 16 vCPUs (AMD EPYC).", "single points on a molecule, up to PBE0, in VASP (66 atoms): 329 s on 16 vCPUs (AMD EPYC)."]}